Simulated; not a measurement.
{"formula": "MgSc2HfO6", "space_group": "R3", "property": "electronic permittivity and Born charges", "method": {"name": "HSE06 perturbation theory, with the ions held, on the structure from r²SCAN", "program": "dft", "known_error": "In our tests of HSE06 on 19 crystals without moments, the electronic permittivity was typically 2% from the measured one, and at worst 35% too low."}, "notes": ["The indices and the reflectance, at normal incidence, hold well below the gap and above the vibrations, and the polarisability is by Clausius and Mossotti's relation. A single permittivity is a mean over directions, and the single index and the reflectance follow from the mean electronic permittivity. The principal indices are listed lowest first, and the birefringence is their spread.", "Tensors have x along a and y in the plane of a and b, and a Born tensor is that of the atom at its site's listed position, with a row for each direction of the field. An element's sites are numbered in the structure's order.", "The structure's stability wasn't tested in HSE06.", "The values leave out spin–orbit coupling.", "The remaining notes are on the crystal's structure and ground state.", "The gap in r²SCAN is typically 20 to 30% too narrow, by our tests."], "values": {"electronic_permittivity": 3.81, "refractive_index": 1.95, "principal_refractive_indices": [1.916, 1.971, 1.971], "birefringence": 0.054, "reflectance_below_the_gap": 0.104, "electronic_polarisability_Å3_per_formula_unit": 13.4, "electronic_permittivity_tensor": [[3.88, 0, 0], [0, 3.88, 0], [0, 0, 3.67]], "born_charges_e": [{"site": "Mg", "mean": 2.25, "tensor": [[2.25, 0.09, 0], [-0.09, 2.25, 0], [0, 0, 2.24]]}, {"site": "Sc1", "mean": 3.71, "tensor": [[4.04, -0.28, 0], [0.28, 4.04, 0], [0, 0, 3.06]]}, {"site": "Sc2", "mean": 3.88, "tensor": [[3.76, -0.02, 0], [0.02, 3.76, 0], [0, 0, 4.12]]}, {"site": "Hf", "mean": 4.73, "tensor": [[4.93, 0.28, 0], [-0.28, 4.93, 0], [0, 0, 4.32]]}, {"site": "O1", "mean": -2.46, "tensor": [[-2.47, -0.26, -0.75], [-0.23, -2.71, -0.23], [-0.87, -0.35, -2.19]]}, {"site": "O2", "mean": -2.4, "tensor": [[-2.77, 0.41, -0.02], [0.43, -2.03, 0.36], [-0.05, 0.39, -2.39]]}]}, "structure": {"cell": {"a": 5.311, "c": 14.216}, "sites": [["Mg", "3a", 0, 0, 0], ["Sc", "3a", 0, 0, 0.2129], ["Sc", "3a", 0, 0, 0.7102], ["Hf", "3a", 0, 0, 0.5005], ["O", "9b", 0.0061, 0.3057, 0.1057], ["O", "9b", 0.0371, 0.6669, 0.2709]], "relaxed_in": "r²SCAN", "starting_structure": "a calculated one from the Alexandria database"}, "ground_state": {"method": "r²SCAN", "program": "dft", "energy_above_hull_meV_per_atom": 49, "magnetic_order": "none"}, "run_times": {"this_property": ["HSE06 single point (10 atoms, 25 k-points): 7 s on 16 vCPUs (Intel Xeon).", "HSE06 DFPT permittivity and Born charges with their ground state (10 atoms, 25 k-points, further k-points of its own for the field's response): 27 s on 16 vCPUs (Intel Xeon).", "Together these used 9.1 vCPU-minutes."]}}